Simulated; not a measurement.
{"formula": "BaNiO2", "space_group": "Cmcm", "property": "surface energy and band edges", "of": {"face": "(0 1 0)", "termination": "Ba, with 2 O at 0.68 Å beneath it as cut"}, "method": {"name": "r²SCAN+U (U = 2.4 eV on Ni) on a slab, with HSE06 for the band edges that are marked so", "program": "dft", "known_error": "In our tests on ten faces, ionisation energies were on average 0.4 eV off in HSE06 and 0.8 in r²SCAN, and up to 1.1 and 1.7 too low (MgO), and seven faces' affinities 0.3 and 0.4 eV off on average, and up to 0.9 and 1.2; the surface energy is untested. No slab in those tests had a U."}, "notes": ["The band edges are the crystal's own, and leave out the face's states in the gap.", "The cut breaks 14.7 Ba–O (2.75 Å) bonds per nm², for the two new faces together.", "With a U, the d or f electrons at a face may have several states, and no other was sought.", "The slab is bare and stoichiometric. A learned potential (PET-OMat) chose its cut and starting positions, from which r²SCAN+U relaxed it, with its middle held. A reconstruction may have been missed.", "The remaining notes are on the crystal's structure and ground state.", "In a compound of low-spin Fe, Co or Ni without moments, the gap in r²SCAN+U can be too wide as well as too narrow."], "caution": "Some of these results are doubtful; see the notes after them.", "values": {"surface_energy_J_per_m2": 0.66, "ionisation_energy_eV": 2.29, "electron_affinity_eV": 0.58, "ionisation_energy_hse06_eV": 2.85, "electron_affinity_hse06_eV": 0.17, "filled_surface_states_above_valence_top_eV": 0.15, "tensile_surface_stress_averaged_over_directions_N_per_m": 1.1, "outer_atoms_move_out_from_slab_middle_A": {"Ba": -0.14}}, "structure": {"cell": {"a": 5.73, "b": 9.231, "c": 4.749}, "sites": [["Ba", "4c", 0, 0.3456, 0.25], ["Ni", "4a", 0, 0, 0], ["O", "8g", 0.2196, 0.0804, 0.25]], "relaxed_in": "r²SCAN+U (U = 2.4 eV on Ni)", "starting_structure": "a calculated one from the Materials Project", "slab": {"atoms": 40, "thickness_A": 23.1, "surface_cell": {"a": 4.75, "b": 5.73, "gamma": 90.0}}}, "ground_state": {"method": "r²SCAN+U", "program": "dft", "energy_above_hull_meV_per_atom": 22, "magnetic_order": "none"}, "notes_on_the_results": {"notes": ["The band edges in HSE06 rest on its gap for the crystal, of 2.68 eV. If this gap lies between the filled and the empty d levels of Ni, HSE06 may overstate it, since in pyrite it sets such levels over 1 eV farther apart than GW does (Zhang and Jiang, 2021, Front. Chem. 9, 747972)."]}, "run_times": {"this_property": ["The learned potential PET-OMat, first guess at the structure, which DFT may not use (8 atoms): 8 s on 4 vCPUs (Intel Xeon).", "The learned potential PET-OMat, screening and relaxations of candidate slabs, 3 runs (at most 128 atoms): from 36 s (1 face) to 3.9 min (12 faces) on 16 vCPUs (AMD EPYC), summing to 5.8 min.", "r²SCAN+U relaxation in a fixed cell, 6 runs (cell with vacuum): from 30 s (24 atoms, 12 k-points, 5 steps) to 19 min (96 atoms, 6 k-points, 6 steps) on 16 vCPUs, summing to 43 min.", "r²SCAN+U single point, 7 runs: from 5 s (8 atoms, 100 k-points) to 32 s (24 atoms, 9 k-points, cell with vacuum) on 4 vCPUs, summing to 2.5 min.", "r²SCAN+U single point, 6 runs (cell with vacuum): from 27 s (40 atoms, 20 k-points) to 7.6 min (96 atoms, 6 k-points) on 16 vCPUs, summing to 17 min.", "r²SCAN+U single point with band energies, 2 runs (40 atoms, 20 k-points, bands at 28 k-points, cell with vacuum): 42 to 82 s each on 16 vCPUs.", "r²SCAN+U single point with band energies, 2 runs (8 atoms, bands at 1 k-point): 5 s (105 k-points) and 5 s (64 k-points) on 4 vCPUs (AMD EPYC).", "r²SCAN+U single point with band energies (96 atoms, 6 k-points, bands at 17 k-points, cell with vacuum): 9.8 min on 32 vCPUs (Intel Xeon).", "HSE06 single point with band energies (8 atoms, 105 k-points, bands at 4 k-points): 47 s on 16 vCPUs (Intel Xeon).", "HSE06 single point, 3 runs (cell with vacuum): from 2.3 min (24 atoms, 9 k-points) to 72 min (64 atoms, 4 k-points) on 16 vCPUs, summing to 79 min.", "Together these used 45 vCPU-hours.", "These runs were for 3 cuts of its faces together."]}}